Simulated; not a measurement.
{"material": "amorphous Hf₅₀Ti₂₂Zr₁₈Si₁₀ oxide", "family": "amorphous high-κ oxides", "design": {"base": "Hf", "second": "Zr", "second_percent": 18, "third": "Si", "third_percent": 10, "fourth": "Ti", "fourth_percent": 22, "nitrogen": 0}, "nominal_atomic_percent": {"Hf": 16.67, "O": 66.67, "Si": 3.33, "Ti": 7.33, "Zr": 6.0}, "method": "One cell of this glass, which learned potentials quenched from the melt and DFT then relaxed. One cell's values scatter about the glass's. Springs kept the hot anions from pairing. So fast a quench leaves more disorder than a real glass has, and the composition may really crystallise or unmix. VASP then calculated the cells in r²SCAN+rVV10 at one k-point, without spin. A cell counts as relaxed if no force is over 0.15 eV/Å. A learned potential proposes how the ions follow a strain or a field, and directions in which it slides are pinned. That can leave one cell's modulus a fifth too high. The moduli are Voigt's averages, an upper bound. Neighbours are counted within 1.32 times the cation's usual distance to its three nearest anions, and their means are over the cations. The mean bond length averages each kind of bond's median. The formation energy is from the elements' crystals and molecules, whose runs had their own cutoff and k-meshes, with no correction. The electrons' responses are plain r²SCAN's. The spectrum is of independent electrons on a finer mesh, with the empty bands raised by HSE06's shift. Tauc's line is fitted where α is 30,000 to 200,000 per cm, and no gap is given where it ends well below the cells' lowest transitions. The index is at 633 nm, from ε∞ in a finite field, with that spectrum's dispersion.", "check_against_measurements": {"summary": "Against measurements on dense films and bulk glasses of oxides and oxynitrides, this method's mean error, and its root-mean-square error in a change, were: density 1% low and 5% (45 cases); Young's modulus 18% low and 21% (29 cases); index 1% high and 3% (34 cases); dielectric constant κ 3% low and 37% (76 cases); Tauc gap 13% low and 23% (31 cases, and 1 with no value). Over amorphous materials of all sorts, they were 1% high and 2% for 50 bond lengths, and 1% high and 13% for 53 coordination numbers. No formation energy or thermal conductivity was compared.", "properties": {"density": {"bar": "met", "least_change_taken_as_resolved": "12%"}, "Young's modulus": {"bar": "missed, with an error in a change of 21% (23% among films), against a bar of 11% and 64% for predicting no change", "least_change_taken_as_resolved": "26%"}, "refractive index": {"bar": "missed, with an error in a change of 4.1% among films, against a bar of 3.5% and 19% for predicting no change", "least_change_taken_as_resolved": "7%"}, "dielectric constant κ": {"bar": "missed, with an error in a change of 37% (45% among films), against a bar of 15% and 90% for predicting no change", "least_change_taken_as_resolved": "57%"}, "Tauc gap": {"bar": "missed, with an error in a change of 23%, against a bar of 9% and 39% for predicting no change", "least_change_taken_as_resolved": "26%"}, "mean bond length": {"bar": "missed, with an error in a change of 2.7% among films, against a bar of 2% and 22% for predicting no change", "least_change_taken_as_resolved": "4%"}, "mean coordination number": {"bar": "missed, with an error in a change of 13% (15% among films), against a bar of 10% and 69% for predicting no change", "least_change_taken_as_resolved": "17%"}}}, "atoms_in_the_cell": {"Hf": 17, "O": 66, "Si": 3, "Ti": 7, "Zr": 6}, "density_g_per_cm3": 6.863, "youngs_modulus_gpa": 135.467, "mean_coordination": 6.0, "mean_bond_length_angstrom": 2.056, "formation_energy_ev_per_atom": -3.544, "static_dielectric_constant": 17.282, "refractive_index": 2.092, "tauc_gap_ev": 4.391, "bulk_modulus_gpa": 109.347, "shear_modulus_gpa": 52.364, "electronic_dielectric_constant": 4.228, "hse06_gap_between_levels_at_gamma_ev": 4.208, "failures": [], "structure_from_the_learned_potential": {"cubic_cell_side_angstrom": 10.722, "positions_angstrom": {"Hf": [[9.512, 8.625, 6.703], [7.006, 7.504, 9.131], [4.883, 10.198, 9.811], [8.247, 9.54, 3.514], [4.984, 3.352, 1.564], [2.05, 2.553, 3.846], [6.582, 10.519, 7.256], [4.239, 7.465, 7.029], [0.488, 2.656, 7.519], [10.666, 2.942, 0.433], [2.507, 0.575, 1.195], [9.699, 1.042, 5.176], [1.083, 9.656, 3.855], [10.279, 8.712, 0.613], [7.68, 3.778, 10.313], [6.224, 6.462, 2.071], [3.581, 6.243, 3.776]], "O": [[9.147, 7.52, 10.003], [3.776, 1.132, 10.333], [0.73, 2.048, 5.354], [1.651, 1.035, 7.864], [0.251, 9.218, 8.173], [9.271, 10.254, 0.228], [1.053, 3.295, 9.326], [8.275, 10.209, 5.542], [9.287, 8.192, 2.291], [6.215, 2.357, 0.153], [4.298, 7.67, 2.264], [0.179, 10.007, 5.814], [1.271, 9.275, 1.808], [2.16, 4.676, 3.649], [5.203, 9.426, 6.096], [7.894, 8.957, 7.84], [3.353, 6.474, 10.661], [7.669, 0.355, 2.515], [2.627, 10.304, 5.405], [6.781, 4.714, 1.163], [7.573, 5.564, 9.213], [0.89, 1.202, 0.431], [6.806, 1.516, 6.448], [1.497, 4.575, 0.676], [4.776, 0.611, 8.046], [9.079, 6.66, 7.323], [6.131, 6.786, 7.154], [3.621, 9.479, 0.68], [5.933, 10.402, 0.833], [7.149, 4.415, 5.612], [3.359, 2.999, 5.321], [4.489, 10.163, 3.569], [6.391, 7.47, 0.305], [9.933, 5.448, 5.001], [2.068, 6.535, 2.264], [8.953, 2.19, 9.969], [0.627, 3.271, 2.467], [4.586, 5.161, 2.372], [9.506, 1.614, 7.118], [2.791, 8.917, 7.761], [9.561, 4.676, 10.544], [6.664, 3.261, 8.515], [8.714, 2.779, 1.545], [8.618, 7.805, 4.926], [1.267, 8.037, 10.319], [1.464, 4.343, 6.65], [6.178, 2.906, 3.088], [2.979, 6.462, 8.204], [0.61, 5.956, 8.823], [7.867, 5.822, 3.281], [5.602, 6.548, 4.264], [0.514, 7.748, 4.064], [5.21, 8.498, 8.713], [8.726, 2.648, 4.696], [6.657, 8.468, 2.83], [3.631, 3.749, 7.875], [6.821, 0.088, 9.324], [0.69, 7.314, 6.644], [10.072, 10.553, 3.513], [10.445, 5.627, 2.328], [3.479, 8.005, 4.998], [1.925, 0.651, 3.157], [3.372, 2.3, 2.123], [4.107, 3.841, 10.382], [3.687, 5.606, 5.84], [9.681, 4.18, 7.575]], "Si": [[4.019, 9.57, 4.998], [1.219, 4.959, 2.261], [3.111, 4.176, 6.372]], "Ti": [[1.584, 10.201, 7.117], [9.82, 6.765, 3.572], [5.216, 9.322, 2.114], [10.638, 5.628, 6.592], [2.698, 7.705, 0.941], [1.425, 7.666, 8.444], [9.488, 5.898, 9.224]], "Zr": [[2.524, 4.859, 9.61], [4.842, 2.455, 9.013], [7.897, 3.078, 6.856], [7.917, 3.685, 3.167], [7.172, 6.33, 5.414], [7.79, 0.811, 0.517]]}}, "structure_relaxed_by_dft": {"cubic_cell_side_angstrom": 10.696, "positions_angstrom": {"Hf": [[9.464, 8.669, 6.752], [7.033, 7.465, 9.071], [4.748, 10.128, 9.706], [8.195, 9.53, 3.532], [4.953, 3.336, 1.554], [2.038, 2.555, 3.851], [6.487, 10.525, 7.192], [4.257, 7.433, 6.976], [0.46, 2.658, 7.524], [10.659, 2.905, 0.457], [2.513, 0.555, 1.229], [9.674, 1.056, 5.184], [1.052, 9.636, 3.852], [10.259, 8.721, 0.61], [7.695, 3.772, 10.322], [6.214, 6.434, 2.055], [3.579, 6.226, 3.771]], "O": [[9.158, 7.511, 10.002], [3.815, 1.138, 10.361], [0.71, 2.076, 5.377], [1.592, 1.02, 7.863], [0.272, 9.192, 8.164], [9.206, 10.23, 0.176], [1.061, 3.28, 9.321], [8.19, 10.243, 5.567], [9.276, 8.209, 2.297], [6.23, 2.348, 0.202], [4.329, 7.675, 2.231], [0.163, 9.979, 5.802], [1.277, 9.271, 1.812], [2.153, 4.672, 3.655], [5.2, 9.376, 6.0], [7.859, 9.058, 7.917], [3.361, 6.444, 10.627], [7.431, 0.279, 2.496], [2.613, 10.283, 5.379], [6.808, 4.659, 1.23], [7.623, 5.538, 9.209], [0.904, 1.162, 0.432], [6.629, 1.602, 6.469], [1.551, 4.529, 0.689], [4.56, 0.515, 7.933], [9.05, 6.722, 7.349], [6.153, 6.749, 7.132], [3.605, 9.467, 0.657], [6.039, 10.12, 0.597], [7.132, 4.415, 5.556], [3.363, 2.989, 5.295], [4.447, 10.147, 3.485], [6.405, 7.338, 0.262], [9.862, 5.475, 5.025], [2.081, 6.524, 2.25], [8.968, 2.196, 9.967], [0.606, 3.267, 2.482], [4.575, 5.148, 2.355], [9.428, 1.631, 7.12], [2.819, 8.882, 7.753], [9.577, 4.661, 10.578], [6.707, 3.313, 8.531], [8.693, 2.692, 1.584], [8.612, 7.853, 4.939], [1.278, 8.024, 10.301], [1.476, 4.335, 6.668], [6.131, 2.867, 3.096], [3.018, 6.431, 8.186], [0.635, 5.937, 8.803], [7.86, 5.841, 3.278], [5.582, 6.544, 4.272], [0.541, 7.709, 4.054], [5.252, 8.478, 8.631], [8.657, 2.618, 4.69], [6.66, 8.396, 2.821], [3.673, 3.689, 7.853], [6.568, 0.453, 9.189], [0.719, 7.298, 6.644], [9.991, 10.549, 3.509], [10.437, 5.632, 2.323], [3.438, 7.991, 4.935], [1.865, 0.66, 3.169], [3.349, 2.29, 2.143], [4.19, 3.804, 10.32], [3.691, 5.588, 5.828], [9.65, 4.206, 7.584]], "Si": [[3.996, 9.549, 4.924], [1.234, 4.946, 2.257], [3.128, 4.148, 6.376]], "Ti": [[1.598, 10.168, 7.102], [9.803, 6.762, 3.562], [5.288, 9.311, 2.061], [10.616, 5.638, 6.607], [2.723, 7.679, 0.938], [1.464, 7.622, 8.438], [9.504, 5.867, 9.251]], "Zr": [[2.594, 4.782, 9.576], [4.966, 2.32, 8.967], [7.848, 3.09, 6.832], [7.852, 3.67, 3.159], [7.189, 6.33, 5.375], [7.73, 0.804, 0.511]]}}, "run_times": ["melt and quench on the learned potential PET-MAD-S 1.6 (with VASP's single points, to correct its pressure), 6 runs (99 to 102 atoms): 3,058 to 5,900 s each on 4 vCPUs (Intel Xeon).", "r²SCAN+rVV10 relaxation in VASP, 6 runs (99 to 102 atoms): 454 to 7,724 s each on 16 vCPUs (AMD EPYC).", "r²SCAN response to a field in VASP, 4 runs (99 to 102 atoms): 1,240 to 2,937 s each on 16 vCPUs (AMD EPYC, Intel Xeon).", "r²SCAN+rVV10 force constants in VASP, 4 runs (99 to 102 atoms): 754 to 1,431 s each on 16 vCPUs (AMD EPYC, Intel Xeon).", "r²SCAN+rVV10 elastic constants in VASP, 6 runs (99 to 102 atoms): 1,137 to 3,306 s each on 16 vCPUs (AMD EPYC, Intel Xeon).", "HSE06 levels in VASP, 4 runs (99 to 102 atoms): 237 to 288 s each on 16 vCPUs (AMD EPYC, Intel Xeon).", "r²SCAN optical spectrum in VASP, 4 runs (99 to 102 atoms): 855 to 1,489 s each on 16 vCPUs (AMD EPYC)."]}